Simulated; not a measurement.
{"formula": "MoIr5Ga4", "space_group": "P4/mmm", "property": "electric field gradients and quadrupole couplings", "method": {"name": "r²SCAN", "program": "dft", "known_error": "These runs use's own PAW data, which differ from the ground state's."}, "notes": ["The gradients are for atoms at rest. Vzz is the tensor's principal value of largest size. A coupling is the size of eQVzz/h, for the isotope's tabulated quadrupole moment Q (Stone, IAEA, INDC(NDS)-0833, 2021). A site's number counts its element's sites in the structure's order.", "Spin–orbit coupling is left out, which can move the gradients at and beside Ir. In our tests it moved some heavy elements' by next to nothing, and Bi's in Bi₂Se₃ by over half."], "caution": "Some of these results are doubtful; see the notes after them.", "values": {"sites": {"Mo": {"Vzz_1e21_V_per_m2": 3.08, "asymmetry": 0.0, "isotope": "95Mo", "quadrupole_coupling_size_MHz": 1.64, "highest_NQR_line_MHz": 0.491}, "Ir1": {"Vzz_1e21_V_per_m2": 18.7, "asymmetry": 0.0, "Vzz_axis": "along c", "isotope": "191Ir", "quadrupole_coupling_size_MHz": 369, "highest_NQR_line_MHz": 184}, "Ir2": {"Vzz_1e21_V_per_m2": 6.79, "asymmetry": 0.0, "Vzz_axis": "along c", "isotope": "191Ir", "quadrupole_coupling_size_MHz": 134, "highest_NQR_line_MHz": 66.9}, "Ir3": {"Vzz_1e21_V_per_m2": 17.5, "asymmetry": 0.0, "Vzz_axis": "along c", "isotope": "191Ir", "quadrupole_coupling_size_MHz": 346, "highest_NQR_line_MHz": 173}, "Ga1": {"Vzz_1e21_V_per_m2": -2.05, "asymmetry": 0.0, "isotope": "69Ga", "quadrupole_coupling_size_MHz": 8.47, "highest_NQR_line_MHz": 4.24}, "Ga2": {"Vzz_1e21_V_per_m2": -2.0, "asymmetry": 0.0, "isotope": "69Ga", "quadrupole_coupling_size_MHz": 8.29, "highest_NQR_line_MHz": 4.14}}}, "structure": {"cell": {"a": 2.895, "c": 16.744}, "sites": [["Mo", "1a", 0, 0, 0], ["Ir", "1d", 0.5, 0.5, 0.5], ["Ir", "2h", 0.5, 0.5, 0.1099], ["Ir", "2h", 0.5, 0.5, 0.3044], ["Ga", "2g", 0, 0, 0.2082], ["Ga", "2g", 0, 0, 0.4026]], "relaxed_in": "r²SCAN", "starting_structure": "a calculated one from the Alexandria database"}, "ground_state": {"method": "r²SCAN", "program": "dft", "energy_above_hull_meV_per_atom": 57, "magnetic_order": "none"}, "notes_on_the_results": {"notes": ["By Löwdin's projections in the DFT code, Ir1's d orbitals hold 8.15 electrons, and dxy + dx²−y² − (dxz + dyz)/2 − dz² is −0.04, with z along the axis of Vzz; Ir2's d orbitals hold 7.99 electrons, and dxy + dx²−y² − (dxz + dyz)/2 − dz² is −0.05, with z along the axis of Vzz; Ir3's d orbitals hold 8.16 electrons, and dxy + dx²−y² − (dxz + dyz)/2 − dz² is −0.04, with z along the axis of Vzz. These counts move charge from anions to cations, so they compare only between sites with like neighbours, and to about 0.03 electron. A positive imbalance makes Vzz more positive, but uneven p orbitals, which aren't counted, often outweigh it.", "The gradient at Ir1, Ir2 and Ir3 is less sure than the known error says.", "At Mo, Ga1 and Ga2, a coarser mesh of k-points may change the gradient by up to a quarter, or by 0.04 × 10²¹ V/m² where it is small."]}, "run_times": {"this_property": ["r²SCAN single point with electric field gradients (10 atoms, 2,904 k-points): 72 s on 4 vCPUs (Intel Xeon).", "r²SCAN single point with electric field gradients on a coarser k-mesh as a check (10 atoms, 1,452 k-points): 28 s on 4 vCPUs (Intel Xeon).", "r²SCAN single point (10 atoms, 576 k-points): 26 s on 4 vCPUs (AMD EPYC).", "Together these used 8.4 vCPU-minutes."]}}